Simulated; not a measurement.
{"formula": "Rb3PuSb2Te6", "space_group": "C2/m", "property": "band gap", "method": {"name": "HSE06, without phonons or spin–orbit coupling", "program": "dft", "known_error": "We have no test on such magnets, and in our tests on four magnetic dioxides of actinides HSE06 missed the measured gap by 0.3 eV on average."}, "notes": ["Whether the gap is direct is judged in the zone of the magnetic cell, which is twice as large as the crystal's primitive cell and folds its bands.", "Spin–orbit coupling, which is left out, splits a partly filled f shell, and may change this gap markedly.", "The remaining notes are on the crystal's structure and ground state.", "A partly filled 5f shell has several states in r²SCAN, and a calculation can end in one that is up to 0.1 eV per atom above the lowest, with another gap and another ranking of the magnetic orders.", "r²SCAN+rVV10 can choose the wrong magnetic order, or give one to a crystal that really has none."], "caution": "The crystal's structure or ground state is in some doubt; see the notes after the results.", "values": {"band_gap_eV": 1.9, "gap_type": "direct", "least_direct_gap_eV": 1.9, "band_gap_with_spin_orbit_eV": null}, "structure": {"cell": {"a": 7.857, "b": 13.613, "c": 8.827, "beta": 107.39}, "sites": [["Rb", "2a", 0, 0, 0], ["Rb", "4g", 0, 0.3344, 0], ["Pu", "2d", 0, 0.5, 0.5], ["Sb", "4h", 0, 0.1672, 0.5], ["Te", "4i", 0.2273, 0, 0.7017], ["Te", "8j", 0.2368, 0.3305, 0.7003]], "relaxed_in": "r²SCAN+rVV10", "starting_structure": "a calculated one from the Alexandria database"}, "ground_state": {"method": "r²SCAN+rVV10", "program": "dft", "energy_above_hull_meV_per_atom": 3, "band_gap_eV": 0.92, "band_gap_with_spin_orbit_eV": 0.82, "magnetic_order": "antiferromagnetic", "kind_of_order_is_decided_in_this_method": false}, "notes_on_the_results": {"notes": ["HSE06 with spin–orbit coupling isn't set up here for magnets. The change that the coupling makes in r²SCAN+rVV10 would leave a gap of 1.80 eV, but what it does to this partly filled shell there needn't hold in HSE06.", "The remaining notes are on the crystal's structure and ground state.", "The ground state's moments on plutonium are the spins alone, without the orbital moments that spin–orbit coupling brings. The real moments on plutonium, and their order, may be quite different, or they may vanish.", "The magnetic order is undecided, since the lowest states are too close to rank with confidence.", "The gap depends on the order: in r²SCAN+rVV10 and on the same k-points, another state, with a net moment of 5.0 μB per formula unit, has a gap that is 0.06 eV narrower."]}, "run_times": {"this_property": ["HSE06 single point with band energies, 2 runs (24 atoms, 8 k-points, bands at 7 k-points, spin-polarised): 39 to 40 min each on 32 vCPUs (Intel Xeon).", "PBEsol+U single point, 2 runs (24 atoms, 4 k-points, spin-polarised): 93 s to 2.0 min each on 4 vCPUs (Intel Xeon).", "PBEsol+U single point (24 atoms, 4 k-points, spin-polarised): 3.0 min on 16 vCPUs (Intel Xeon).", "PBEsol+U search for the lowest filling of the orbitals (24 atoms, 4 k-points, spin-polarised, light settings): 4.4 min on 16 vCPUs (Intel Xeon).", "Together these used 44 vCPU-hours."]}}